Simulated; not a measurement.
{"what": "Modifying a surface, as before an etch: OH replaced by Cl, on Si(111), with one OH on each top Si atom", "coverage": "1 exchange in the cell, which is 0.9 per nm², or 1/9 for each (1×1) cell of the unreconstructed face", "series": "The coverage changes, through 1, 3, 6 and 9 in the cell.", "method": "Plane-wave PAW DFT in our DFT code, with a smooth cutoff centred on 570 eV, a Γ-centred 3×3 mesh, a dipole correction, and Gaussian smearing of 0.02 eV, extrapolated to zero. Slabs and gases were relaxed in r²SCAN+rVV10. RPBE, rev-vdW-DF2 and HSE06 are single points on the r²SCAN+rVV10 structures and lattice, and of those only rev-vdW-DF2 has dispersion. The cell keeps the untreated lattice, so a modified layer can be strained. Energies have no zero-point, thermal or spin–orbit terms, and none is a barrier. Each slab's energy had a search for lower electronic states, spin-polarised ones included (a lighter one in HSE06). Each gas is the lowest of a few shapes, in each functional's own lowest spin, which needn't be the measured ground state.", "starting_surface": "H₁₈O₉Si₅₄, over 115.2 Å². The slab was cut from the bulk crystal, with 3 bilayers and an H-capped back. The lowest bilayer and its H are held. The best arrangements from annealing with the learned potential PET-MAD-S were at most 0.01 eV lower in DFT. The full, ordered layer is an idealised ending.", "search": "Basin hopping with short anneals, on the learned potentials PET-MAD-XS and PET-MAD-S (1.6), which have no spin, tried 3,350 structures, with the added atoms on the surface, in its bonds and beneath it. The lowest structures with other added elements were also tried here, first on a learned potential. The surface's own atoms could move, but none was added or lost beyond the exchange, which fixes only the net composition. A structure didn't count if a molecule had come off (but for a hydride that hydrogen bonds hold), if two like added atoms had bonded, if one lay among the held atoms, or if it stood over 6 Å above the starting top. Nor did one in which another OH had come apart, though that can be downhill by itself. DFT calculated 8 of them and relaxed 5, with PET-MAD-S choosing the optimiser's steps. The lowest in this cell needn't be the real surface's form, nor one that it can reach.", "known_errors": "This kind's check against measurements passed for structures, and missed for energies and levels. In r²SCAN+rVV10, 25 bond lengths of adatoms on metals, Si and Ge were off by a mean 1.3% (0.03 Å), and the commonest site was right in all 30 layers, though for I on Ni(100) the lowest structure was a rebuilt one, and not the measured overlayer. It overbound H, O, Cl and I on metals by a mean 12% of the bond to the free atom (0.41 eV in 14 cases, against a mark of 8%), and by 28% in the four with a halogen. On those 14, rev-vdW-DF2 erred by 12% and RPBE by 5%. They take the lowest calculated coverage, which can be below the measured one. In r²SCAN+rVV10, eight changes of a work function, ionisation energy or electron affinity were off by a mean 38% (0.51 eV, against a mark of 25%), and 11 of 12 measured signs were right. The largest error was 87% (2.6 eV), for O on diamond, where the search found a rebuilt layer that the real surface needn't have. No binding energy was checked on a semiconductor. Against nine measured enthalpies of reactions among main-group gases, the bare electronic energies were off by a mean 2% (0.16 eV) in r²SCAN+rVV10, 8% in RPBE, 5% in rev-vdW-DF2 and 2% in HSE06. Against four of tungsten's fluorides, which also lack spin–orbit coupling, r²SCAN+rVV10 overbound by a mean 7% (0.9 eV). Removal energies haven't been checked against measurements, and aren't etch rates. They can jump by several eV between coverages, with how well the hole heals. Of about 1,600 whose remaining atoms another calculation also reached, a fifth were over 10% lower with the rest in its lowest known form. RPBE's removal energies can be far below the others'. In one test each on Si, TiN and HfO₂, relaxing the slabs in RPBE at its own volume raised them by 1, 5 and 19% (up to 0.65 eV), which closed under a fifth of that difference. A second search, twice as hard and from another seed, ended over 0.05 eV a cell above or below the first in 3 of 78 plain overlayers, and in 33 of 76 rebuilt layers. Those 33 differed by a median 3% of the mean reaction energy (0.04 eV), and four by over 10%. On the same structures and one k-point, VASP differed from our DFT code by a mean 0.7% in both 173 reaction energies (0.01 eV) and 100 removal energies (0.03 eV).", "lowest_structure_in_r²SCAN+rVV10": "The added atoms lie on the surface, and break none of its back bonds.", "reaction_energies_eV (negative is downhill)": [{"reaction": "OH(surface) + HCl(g) → Cl(surface) + H₂O(g)", "mean_from_the_starting_surface": {"r²SCAN+rVV10": -0.2, "RPBE": -0.15, "rev-vdW-DF2": -0.21, "HSE06": -0.18}, "methods_on_its_sign": "they agree"}, {"reaction": "OH(surface) + 1/2 Cl₂(g) → Cl(surface) + 1/2 O₂(g) + 1/2 H₂(g)", "mean_from_the_starting_surface": {"r²SCAN+rVV10": 1.32, "RPBE": 1.3, "rev-vdW-DF2": 1.35, "HSE06": 1.46}, "methods_on_its_sign": "they agree"}], "taking_off_an_atom": {"about": "The energy to take one atom of the surface into the gas, alone or with ligands from within 5 Å. PET-MAD-S ranked up to 12 unlike atoms that have enough within that reach, mostly with only their own and the nearest others, and DFT relaxed what the easiest of those left behind. That had no further search, so each value is an upper bound on its reaction's energy in this cell. A lone atom was taken from a modified site. Bonds and moves are net changes, since a like atom can drop into the hole. Only these products were tried.", "from_this_surface": [{"leaves_as": "SiCl(g)", "its_unpaired_electrons_in_r²SCAN+rVV10": 1, "energy_eV": {"r²SCAN+rVV10": 6.31, "RPBE": 5.04, "rev-vdW-DF2": 5.7, "HSE06": 6.15}, "methods_on_the_sign": "they agree", "bonds_cut": {"Si–Si": 3}, "its_ligands": "It had 1 of its 1 ligand already. For this product no atom was tried with its neighbours' ligands, which could cost less.", "atoms_tried": 1, "largest_move_of_the_rest_Å": 0.31, "doubts": ["Some of these results are doubtful; see the notes after them."], "notes_on_the_results": {"doubts": ["It has little or no gap in r²SCAN+rVV10, and the mesh was chosen for a slab with one."]}}], "from_the_starting_surface": [{"leaves_as": "Si(g)", "its_unpaired_electrons_in_r²SCAN+rVV10": 2, "energy_eV": {"r²SCAN+rVV10": 7.1, "RPBE": 6.37, "rev-vdW-DF2": 6.67, "HSE06": 7.08}, "methods_on_the_sign": "they agree", "bonds_cut": {"Si–Si": 3, "Si–O": 1}, "net_bonds_gained_by_the_rest": {"Si–O": 1}, "atoms_tried": 2, "largest_move_of_the_rest_Å": 2.21}]}, "the_modified_layer": {"about": "All in r²SCAN+rVV10, as means over each group. For the surface's own atoms, two numbers are the values before and after the modification. Bonds are judged by distance. A back bond joins two of the starting surface's atoms, other than H and terminal groups, and counts as broken once it's 25% longer or another atom has gone into it. ICOHP (more negative for a stronger covalent bond, and not a bond energy) and the bond order ICOBI come from our DFT code's own, still provisional projection, and compare only between bonds of the same elements. Bader's charges are left out where their basins are in doubt. Löwdin's depend on the projection, and show only trends.", "added_atoms": [{"atoms": "1 Cl, bonded to 1 Si", "height_over_those_Å": 2.1, "Bader_charge_e": -0.78, "Löwdin_charge_e": -0.27, "Cl–Si": {"length_Å": 2.109, "ICOHP_eV": -6.47, "ICOBI": 0.83}}], "lowest_and_highest_added_atom_over_the_starting_top_Å": [-0.1, -0.1], "mean_distance_to_the_nearest_like_added_atom_Å": {"Cl": 11.53}, "the_surface's_atoms": [{"atoms": "1 Si, bonded to 1 Cl of the added atoms", "rise_Å": -0.06, "Bader_charge_e": [0.87, 0.48], "change_of_Löwdin_charge_e": -0.26, "back_bonds_an_atom": {"before": 3.0, "kept": 3.0}, "kept_back_bonds": {"to": "Si", "length_Å": [2.351, 2.345], "ICOHP_eV": [-5.62, -5.59], "ICOBI": [0.891, 0.91]}}], "broken_back_bonds_in_the_cell": 0}, "levels_eV": {"about": "The edges are the highest filled and lowest empty levels on the mesh, from the vacuum over the top face. The whole slab's are often states of its untreated back, so the upper half's take only levels with a third or more of their weight above about the starting slab's middle, and can jump by 1 eV or more as a level crosses that share. They are a thin slab's, which may be surface states, and aren't the bulk's ionisation energy or electron affinity.", "edges": {"r²SCAN+rVV10": {"before": {"whole_slab": [-4.36, -3.26], "upper_half": [-4.36, -3.26]}, "after": {"whole_slab": [-4.61, -3.5], "upper_half": [-4.61, -3.5]}}, "HSE06": {"before": {"whole_slab": [-4.7, -3.17], "upper_half": [-4.7, -3.17]}, "after": {"whole_slab": [-4.95, -3.4], "upper_half": [-4.95, -3.4]}}}, "rise_of_the_vacuum_level_over_the_held_atoms'_potential": {"r²SCAN+rVV10": 0.24, "RPBE": 0.23, "rev-vdW-DF2": 0.22, "HSE06": 0.24}}, "other_structures": {"others_that_r²SCAN+rVV10_relaxed_to_within_0.01_to_0.2_eV_a_cell": 2, "some_with_other_sites_or_bonds (which needn't be the next lowest)": [{"r²SCAN+rVV10_energy_above_this_one_eV_a_cell": 0.44, "added_atoms": "1 Cl bonded to 1 Si. Broken bonds of the surface's own: 9. New ones: 9."}]}, "structure": {"about": "Relaxed in r²SCAN+rVV10, in Cartesian Å, and without its 45 deepest atoms.", "cell": [[11.531, 0.0, 0.0], [-5.766, 9.986, 0.0], [0.0, 0.0, 30.0]], "added": ["Cl 2.06 1.20 12.59"], "others": ["H -2.51 7.52 12.71", "H -0.48 3.97 12.70", "H 8.91 0.86 12.69", "H 3.27 4.12 12.68", "H 1.28 7.44 12.68", "H 5.16 7.31 12.68", "H 5.20 0.74 12.68", "H 7.01 4.12 12.66", "O 5.88 7.75 12.22", "O 9.66 1.24 12.22", "O 0.16 4.51 12.22", "O -1.76 7.87 12.22", "O 2.02 7.83 12.21", "O 7.77 4.50 12.21", "O 5.91 1.18 12.20", "O 4.00 4.52 12.20", "Si 9.61 1.13 10.56", "Si 5.78 7.76 10.56", "Si 0.03 4.45 10.56", "Si -1.89 7.78 10.55", "Si 1.94 7.78 10.55", "Si 7.70 4.45 10.54", "Si 5.80 1.12 10.53", "Si 3.87 4.46 10.53", "Si 1.95 1.13 10.48", "Si 3.86 8.89 9.79", "Si -3.83 8.87 9.79", "Si -1.90 5.56 9.78", "Si 0.00 2.23 9.78", "Si 1.94 5.56 9.76", "Si 0.02 8.89 9.76", "Si 7.70 2.24 9.75", "Si 3.88 2.24 9.75", "Si 5.78 5.56 9.74"]}, "run_times": ["r²SCAN+rVV10 relaxation of the starting surface in our DFT code, with other functionals' single points (81 atoms): 417 s on 16 vCPUs (AMD EPYC).", "r²SCAN+rVV10 relaxations of a gas in our DFT code, with other functionals' single points, 7 runs (1 to 3 atoms): 29 to 800 s each on 8 vCPUs (AMD EPYC).", "r²SCAN+rVV10 relaxations with the treatment undone, in our DFT code (81 atoms): 620 s on 16 vCPUs (Intel Xeon).", "r²SCAN+rVV10 relaxations of the surfaces that products leave behind, in our DFT code, with other functionals' single points, 2 runs (78 to 80 atoms): 2,016 to 2,487 s each on 16 vCPUs (AMD EPYC).", "HSE06 single points in our DFT code, from r²SCAN+rVV10's states, 2 runs (78 to 80 atoms): 52 to 64 s each on one H100.", "basin hopping on the learned potentials PET-MAD-XS and PET-MAD-S (1.6), 2 runs (80 atoms): 1,020 to 1,046 s each on 16 vCPUs (AMD EPYC, Intel Xeon).", "r²SCAN+rVV10 relaxations of a coverage's candidates in our DFT code, with other functionals' single points (80 atoms): 1,371 s on 16 vCPUs (AMD EPYC).", "relaxations with a learned potential, and not DFT (80 atoms): 1 s on one shared H100."]}